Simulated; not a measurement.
{"formula": "La5Ir2Ge5", "space_group": "C2/m", "property": "relaxed structure and formation energy", "method": {"name": "r²SCAN", "program": "dft", "known_error": "On alloys and other crystals with few anions or none in our tests, it missed measured formation enthalpies by 0.05 eV per atom and volumes by 1.5% on average. Its competing phases and elements may have used any of our builds. Put on one zero, their energies agreed within 0.13 meV per atom in nine of ten, but about one magnetic run in fifty ended in another state."}, "notes": ["A learned potential took the relaxation's first steps, and DFT finished it. No distortion of lower symmetry was looked for, except any that an order of spins or orbitals brings, so the crystal may be unstable against one.", "The values with spin–orbit coupling rest on a further run, with no atom moved. All the others leave it out.", "The hull is built from a list of measured and predicted phases of these elements, in the same method. Most of those were relaxed by a learned potential and then loosely by DFT, which in a few left the potential's cell as it was.", "In our tests the cohesive energies of 22 transition metals missed by 0.4 eV per atom on average, and a compound carries its elements' errors in proportion.", "The states at the Fermi level are averaged over about 0.1 eV.", "A label such as La1 counts that element's sites, in the structure's order.", "The formation energy is relative to double hcp La, fcc Ir and diamond Ge.", "Our list of phases has no other structure of this formula, so none was compared."], "values": {"formation_energy_eV_per_atom": -0.867, "energy_above_hull_meV_per_atom": 84, "cohesive_energy_eV_per_atom": 5.31, "band_gap_eV": 0.0, "states_at_fermi_level_per_eV_per_atom": 0.51, "unenhanced_sommerfeld_coefficient_mJ_per_K2_per_mol_of_atoms": 1.19, "density_g_per_cm3": 7.96, "volume_Å3_per_atom": 25.07, "magnetic_order": "none", "formation_energy_with_spin_orbit_eV_per_atom": -0.865, "band_gap_with_spin_orbit_eV": 0.0, "states_at_fermi_level_with_spin_orbit_per_eV_per_atom": 0.52, "dimensions_of_bonding": 3, "is_polar": false, "nearest_neighbours_Å": {"Ir–Ge": 2.5, "Ge–Ge": 2.73, "La–Ir": 3.0, "La–Ge": 3.07}, "neighbours": {"La1": "6 Ge (2 at 3.14 and 4 at 3.26 Å) and 4 Ir at 3.24 Å", "La2": "3 Ir (1 at 3.00 and 2 at 3.13 Å), 7 Ge (3 at 3.26, 2 at 3.27 and 2 at 3.38 Å) and 3 La (1 at 3.46 and 2 at 3.90 Å)", "La3": "7 Ge at 3.07 to 3.55 Å, 1 Ir at 3.21 Å and 1 La at 3.46 Å", "Ir": "3 Ge (1 at 2.50 and 2 at 2.52 Å) and 6 La at 3.00 to 3.24 Å", "Ge1": "2 Ge at 2.73 Å (180° apart) and 8 La (4 at 3.38 and 4 at 3.55 Å)", "Ge2": "2 Ir at 2.52 Å, 1 Ge at 2.73 Å and 6 La at 3.07 to 3.27 Å", "Ge3": "1 Ir at 2.50 Å and 7 La (1 at 3.14, 4 at 3.26 and 2 at 3.31 Å)"}, "lowest_mixture_of_other_formulas": [{"formula": "La2IrGe2", "space_group": "C2/m", "share_of_atoms": 0.729, "formation_energy_eV_per_atom": -0.95, "structure_is_from": "Alexandria"}, {"formula": "La4Ge3", "space_group": "I-43d", "share_of_atoms": 0.146, "formation_energy_eV_per_atom": -0.974, "structure_is_by_analogy": true}, {"formula": "La2IrGe3", "space_group": "P6/mmm", "share_of_atoms": 0.125, "formation_energy_eV_per_atom": -0.936, "structure_is_by_analogy": true}], "energy_above_that_mixture_meV_per_atom": 84}, "structure": {"cell": {"a": 15.628, "b": 4.296, "c": 11.43, "beta": 128.38}, "sites": [["La", "2a", 0, 0, 0], ["La", "4i", 0.3009, 0, 0.4119], ["La", "4i", 0.3778, 0, 0.1863], ["Ir", "4i", 0.3843, 0, 0.7294], ["Ge", "2c", 0, 0, 0.5], ["Ge", "4i", 0.0557, 0, 0.3157], ["Ge", "4i", 0.3015, 0, 0.859]], "relaxed_in": "r²SCAN", "before_relaxation": {"source": "a calculated one from the Alexandria database", "space_group": "C2/m", "cell": {"a": 15.691, "b": 4.322, "c": 11.657, "beta": 130}, "sites": [["La", "2a", 0, 0, 0], ["La", "4i", 0.3022, 0, 0.4157], ["La", "4i", 0.3772, 0, 0.1821], ["Ir", "4i", 0.3841, 0, 0.734], ["Ge", "2c", 0, 0, 0.5], ["Ge", "4i", 0.055, 0, 0.3121], ["Ge", "4i", 0.2936, 0, 0.8515]]}}, "notes_on_the_results": {"notes": ["No lower state came from starting with parallel spins."]}, "run_times": {"relaxation_and_ground_state": ["The learned potential PET-MAD, first guess at the structure, which DFT may not use (12 atoms): 15 s on 4 vCPUs (AMD EPYC).", "r²SCAN single point, 2 runs (12 atoms): 27 s (120 k-points, light settings) and 43 s (36 k-points, spin-polarised) on 4 vCPUs (Intel Xeon).", "r²SCAN single point, 3 runs (12 atoms): from 12 s to 25 s (both of those: 120 k-points, spin-polarised, light settings) on 16 vCPUs (Intel Xeon), summing to 58 s.", "r²SCAN relaxation (12 atoms, 135 k-points, 7 steps): 46 s on 16 vCPUs (Intel Xeon).", "r²SCAN single point with band energies (12 atoms, 180 k-points, bands at 225 k-points): 64 s on 16 vCPUs (Intel Xeon).", "r²SCAN single point with density of states (12 atoms, 81 k-points, 648-point k-mesh for the density of states): 19 s on 16 vCPUs (Intel Xeon).", "r²SCAN+SOC single point with density of states (12 atoms, 81 k-points, 648-point k-mesh for the density of states): 2.0 min on 16 vCPUs (Intel Xeon).", "Together these used 88 vCPU-minutes."]}}